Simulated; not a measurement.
{"formula": "Hf3NiAl2N", "space_group": "Fd-3m", "property": "relaxed structure and formation energy", "method": {"name": "r²SCAN", "program": "dft", "known_error": "On alloys and other crystals with few anions or none in our tests, it missed measured formation enthalpies by 0.05 eV per atom and volumes by 1.5% on average. Its competing phases and elements may have used any of our builds. Put on one zero, their energies agreed within 0.13 meV per atom in nine of ten, but about one magnetic run in fifty ended in another state."}, "notes": ["A learned potential took the relaxation's first steps, and DFT finished it. No distortion of lower symmetry was looked for, except any that an order of spins or orbitals brings, so the crystal may be unstable against one.", "The values with spin–orbit coupling rest on a further run, with no atom moved. All the others leave it out.", "The hull is built from a list of measured and predicted phases of these elements, in the same method. Most of those were relaxed by a learned potential and then loosely by DFT, which in a few left the potential's cell as it was.", "In our tests the cohesive energies of 22 transition metals missed by 0.4 eV per atom on average, and a compound carries its elements' errors in proportion.", "The states at the Fermi level are averaged over about 0.1 eV.", "Our list of phases has no other structure of this formula, so none was compared."], "structure": {"origin_choice": 2, "cell": {"a": 11.874}, "sites": [["Hf", "48f", 0.4356, 0.125, 0.125], ["Ni", "16c", 0, 0, 0], ["Al", "32e", 0.2049, 0.2049, 0.2049], ["N", "16d", 0.5, 0.5, 0.5]], "relaxed_in": "r²SCAN", "before_relaxation": {"source": "a guess, made by putting other elements into another crystal's structure, and relaxing or resizing it with learned potentials", "space_group": "Fd-3m", "origin_choice": 2, "cell": {"a": 11.852}, "sites": [["Hf", "48f", 0.4367, 0.125, 0.125], ["Ni", "16c", 0, 0, 0], ["Al", "32e", 0.2054, 0.2054, 0.2054], ["N", "16d", 0.5, 0.5, 0.5]]}}, "values": {"formation_energy_eV_per_atom": -1.035, "energy_above_hull_meV_per_atom": 0, "cohesive_energy_eV_per_atom": 6.14, "band_gap_eV": 0.0, "states_at_fermi_level_per_eV_per_atom": 0.23, "unenhanced_sommerfeld_coefficient_mJ_per_K2_per_mol_of_atoms": 0.54, "density_g_per_cm3": 10.51, "volume_Å3_per_atom": 14.95, "magnetic_order": "none", "formation_energy_with_spin_orbit_eV_per_atom": -1.037, "band_gap_with_spin_orbit_eV": 0.0, "states_at_fermi_level_with_spin_orbit_per_eV_per_atom": 0.23, "dimensions_of_bonding": 3, "is_polar": false, "nearest_neighbours_Å": {"Hf–N": 2.23, "Ni–Al": 2.55}, "neighbours": {"Hf": "2 N at 2.23 Å (140° apart), 4 Al (2 at 2.87 and 2 at 3.05 Å), 2 Ni at 3.04 Å and 8 Hf (4 at 3.14 and 4 at 3.18 Å)", "Ni": "6 Al at 2.55 Å and 6 Hf at 3.04 Å [icosahedron]", "Al": "3 Ni at 2.55 Å, 3 Al at 2.68 Å and 6 Hf (3 at 2.87 and 3 at 3.05 Å) [icosahedron]", "N": "6 Hf at 2.23 Å [NHf₆ octahedron]"}, "lowest_mixture_of_other_formulas": [{"formula": "Hf3AlN", "space_group": "Cmcm", "share_of_atoms": 0.376, "formation_energy_eV_per_atom": -1.051, "structure_is_from": "the Materials Project"}, {"formula": "HfNiAl", "space_group": "P-62m", "share_of_atoms": 0.271, "formation_energy_eV_per_atom": -0.674, "structure_is_from": "the Materials Project"}, {"formula": "Hf6Ni7Al16", "space_group": "Fm-3m", "share_of_atoms": 0.218, "formation_energy_eV_per_atom": -0.652, "structure_is_by_analogy": true}, {"formula": "HfN", "space_group": "P6_3/mmc", "share_of_atoms": 0.135, "formation_energy_eV_per_atom": -1.918, "structure_is_from": "OQMD"}], "energy_above_that_mixture_meV_per_atom": -56}, "notes_on_the_results": {"notes": ["The formation energy is relative to hcp Hf, ferromagnetic fcc Ni, fcc Al and N₂ molecules.", "The HfN in the mixture lies 39 meV per atom below a measured form, which is in space group Fm-3m (COD 1539063).", "The relaxed crystal is itself among the listed phases, one built by analogy with a form of Ti₃NiAl₂N.", "No lower state came from starting with parallel spins."]}, "run_times": {"relaxation_and_ground_state": ["The learned potential PET-OMat, first guess at the structure, which DFT may not use (28 atoms): 15 s on 4 vCPUs (Intel Xeon).", "r²SCAN single point, 2 runs (28 atoms): 13 s (5×5×5 k-mesh, light settings) and 36 s (3×3×3 k-mesh, spin-polarised) on 4 vCPUs (Intel Xeon).", "r²SCAN single point, 3 runs (28 atoms): from 10 s (6×6×6 k-mesh) to 11 s (5×5×5 k-mesh, spin-polarised, light settings) on 16 vCPUs (Intel Xeon), summing to 32 s.", "r²SCAN relaxation (28 atoms, 5×5×5 k-mesh, 5 steps): 14 s on 16 vCPUs (Intel Xeon).", "r²SCAN single point with band energies (28 atoms, 5×5×5 k-mesh, bands at 29 k-points): 17 s on 16 vCPUs (Intel Xeon).", "r²SCAN single point with density of states (28 atoms, 4×4×4 k-mesh, 8×8×8 k-mesh for the density of states): 12 s on 16 vCPUs (Intel Xeon).", "r²SCAN+SOC single point with density of states (28 atoms, 4×4×4 k-mesh, 8×8×8 k-mesh for the density of states): 49 s on 16 vCPUs (Intel Xeon).", "Together these used 37 vCPU-minutes."]}}